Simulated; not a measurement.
{"formula": "Ba3Mg2Sn9", "space_group": "Immm", "property": "optical response and colour of a metal", "method": {"name": "r²SCAN", "program": "dft", "known_error": "In our tests on 21 metals, its reflectance near 633 nm missed the measured one by 4 percentage points in the median, but by 19 to 28 in copper, TiN and AuAl₂, and in an earlier test by 38 in VN."}, "notes": ["The spectrum is that of independent particles, without local fields or spin–orbit coupling. The free electrons' damping isn't calculated, but taken as 0.1 eV. The transitions between bands are smeared by 0.1 eV, and their lifetimes, which would smooth peaks and dips, are left out.", "A reflectance is a flat surface's at normal incidence, and the colour is that of its mirror reflection in daylight. They and ε are means over polarisations. The film is free-standing and has that mean ε, and the sunlight is AM1.5G. The sphere is far smaller than the wavelength, and a value for a range is a mean over photon energy.", "The lowest plasmon is taken as the first energy at which ε₁ rises through zero with an ε₂ under 2, or under 5 if that zero is sharp. The strongest peak of energy loss can lie far higher. Over 8 eV ε₁ often grazes zero, so the plasmon can be many eV wide, and another zero could have counted. Its energy hasn't been tested against measurement.", "The remaining notes are on the crystal's structure and ground state.", "r²SCAN puts grey tin, the reference for Sn, about 0.1 eV per atom too far below white tin, the metal (against the real difference in Mehl et al., arXiv:2010.07168). So a metal's formation energy can be about 0.1 eV too high for each Sn atom, as our fit to measured intermetallics also finds, with a wide scatter. That changes its energy above the hull only where elemental Sn is a competing phase."], "caution": "The crystal's structure or ground state is in some doubt; see the notes after the results.", "values": {"unscreened_plasma_energy_of_free_electrons_eV": 3.3, "least_unscreened_plasma_energy_over_polarisations_eV": 2.38, "polarisation_of_plasmon_and_onset": "along c", "lowest_plasmon_eV": 11.32, "interband_onset_eV": null, "reflectance_percent": {"450 nm": 58, "550 nm": 59, "633 nm": 60, "650 nm": 60}, "permittivity_at_633_nm": {"ε1": 4.5, "ε2": 22}, "interband_ε2": {"0.5 eV": 68, "0.75 eV": 31, "1 eV": 20, "1.25 eV": 21, "1.5 eV": 23, "2 eV": 22, "3 eV": 18, "5 eV": 4.3}, "colour_CIELAB": {"L*": 81, "a*": 1, "b*": 0, "C*": 1}, "sunlight_absorbed_by_an_opaque_piece_percent": 40, "daylight_through_a_10_nm_film_percent": 19, "width_of_hyperbolic_range_eV": 0.21, "absorption_of_a_small_sphere_in_water_um2_per_um3": {"400 to 700 nm": 13, "700 to 1350 nm": 3.8}, "mean_interband_ε2_from_800_to_2500_nm": 28}, "structure": {"cell": {"a": 4.634, "b": 12.085, "c": 15.717}, "sites": [["Ba", "2a", 0, 0, 0], ["Ba", "4i", 0, 0, 0.2765], ["Mg", "4h", 0, 0.1588, 0.5], ["Sn", "2d", 0.5, 0, 0.5], ["Sn", "8l", 0, 0.3073, 0.1545], ["Sn", "8l", 0, 0.3389, 0.3659]], "relaxed_in": "r²SCAN", "starting_structure": "a calculated one from the Alexandria database"}, "ground_state": {"method": "r²SCAN", "program": "dft", "energy_above_hull_meV_per_atom": 103, "magnetic_order": "none"}, "notes_on_the_results": {"notes": ["The free electrons' plasma energy is 3.30 eV (2.4 along a, 2.4 along b and 4.6 along c). The plasmon is given for light polarised along c, where the crystal conducts best. With the transitions between bands, the lowest plasmon lies at 11.32 eV, where that polarisation's ε₁ rises through zero and ε₂, with the free electrons' part, is 0.42.", "For light polarised along c, the ε₂ of the transitions between bands is already over 1 at 0.3 eV, the lowest energy that is looked at, so no onset is given. A clear window, in which it stays under 1 just above the plasmon, is looked for only where the plasmon lies under 5 eV.", "At 633 nm, by axis, ε is 20 + 28i along a, 5.5 + 26i along b and −12 + 13i along c. Depending on the polarisation, it reflects 55% along a, 55% along b and 70% along c, a contrast of 15 points.", "The absorption of a small sphere of it in water has no strong, clear peak between 0.5 and 5 eV, but rises to 100 μm² per μm³ by 5 eV. The sphere's plasmon needs ε₁ near −3.5 and a small ε₂.", "From 0.90 eV to 1.11 eV the crystal is hyperbolic: ε₁ is negative for one polarisation and positive for another, and in both larger in size than ε₂. The loss matters least at 1.00 eV, where ε is 18 + 14i along a, 13 + 22i along b and −36 + 26i along c. Its lower end is set by the positive ε₁, and just beyond it ε is 13 + 13i along a. Its upper end is set by the negative ε₁, and just beyond it ε is −25 + 26i along c.", "The remaining notes are on the crystal's structure and ground state.", "The crystal's relaxation moved far from the starting structure."]}, "run_times": {"this_property": ["r²SCAN single point with independent-particle optics (14 atoms, 160 k-points, 80-point k-mesh for the optics, 222 bands, k·p interpolation between the k-points): 84 s on 16 vCPUs (Intel Xeon)."]}}